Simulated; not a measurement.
{"property": "formation energy and charge levels of a defect in a 2D semiconductor or insulator", "host": "monolayer WS₂ (2H) under 4% biaxial tension", "formula": "WS2", "defect": "Ta on a site of W", "symbol": "Ta_W", "series": ["Atoms on a site of W, in monolayer WS₂ under 4% biaxial tension, with what is put in changing", "Ta_W in monolayer WS₂, with the biaxial strain changing"], "method": "Plane-wave PAW DFT in our DFT code, on a free-standing monolayer that repeats only in its plane, with no symmetry and no vibrations. r²SCAN+rVV10 made 54 rough relaxations in a cell of 48 sites at one k-point, from different sites, remade bonds, random moves and net spins, and from the lowest neutral shapes among 120 relaxations in the learned potential PET-MAD and in another. r²SCAN+rVV10 relaxed the lowest few at each charge in the main cell of 108 sites at Γ, and HSE06, which has no dispersion here, relaxed the lowest few of those, and each charge's shape at the next. r²SCAN+rVV10 also tried HSE06's lowest. rev-vdW-DF2 relaxed only r²SCAN+rVV10's lowest, or failing that HSE06's. Each of these three functionals has its own lattice, which is strained and held. Forces were brought under 0.025 eV/Å. The charges from −2 to +2 were tried. The screened hybrid is a single point on HSE06's structure. It is r²SCAN with a share of exact exchange that follows the sheet's calculated screening, from 6% at short range to 100% at long range. Spin–orbit coupling is only in the values that name it, which are single points with any moment along the normal. Each listed charge's lowest state in the main cell was tested by our DFT code's search for lower electronic states. A charged cell is corrected to a lone defect by our own form of the dielectric-slab correction (after Komsa and others, Phys. Rev. X 4, 031044), with r²SCAN+rVV10's static polarisabilities and the far atoms' potentials.", "lab_check_and_known_error": "This kind missed its lab check for levels, sites and ionisation energies, and passed it for the type of doping. The levels were measured by tunnelling in Mo and W dichalcogenides on substrates, while these sheets are free, and are themselves uncertain by 0.1 to 0.35 eV. With spin–orbit shifts added, HSE06's one-electron levels missed 21 measured depths by 0.30 eV on average (14% of the gap, against a mark of 10%), mostly by being shallower, and ordered 87% of clearly different pairs rightly. Its charge transition levels missed 12 by 0.29 eV (15%), the screened hybrid's by 0.27 (14%), and both ordered only 55% rightly. HSE06 had the measured type of doping in 24 of 26 cases, and the site, shape or spin in 10 of 14, some of them measured on thicker crystals, and two hosts' ionisation energies missed by 3% on average. Before doubtful measurements were set aside those were 25 of 29, 10 of 15 and, for three hosts, 6%. No formation energy was checked against a measurement. In r²SCAN+rVV10, and mostly in Mo and W dichalcogenides, a cell about twice as large moved formation energies and levels by 0.02 eV on average (under 1% of the mean energy or gap), though a shallow carrier's can move by 0.2. In that functional VASP repeated 49 formation energies to 0.02 eV on average (0.7% of their mean size), and 99 levels to under 0.01 eV (0.3% of the gap). In 59 cases from across this kind, a search with three times the starts found an HSE06 state that was over 0.1 eV lower (4% of a typical gap) at 10 of 195 charges, by up to 0.85 eV, though at none in a Mo or W dichalcogenide.", "definitions": "A defect counts as named while its guests stay near their sites and no other atom leaves its own by most of a bond. Other defects of the same atoms, such as swaps, weren't searched in full. Charge transition levels are thermodynamic, between the lowest shapes and spins found at each charge, and include the weakly screened energy of charging a sheet in vacuum. Of the band gaps, only the screened hybrid's and G₀W₀'s have that energy too, so a level just beyond another method's edge (a negative depth) can be inside a free sheet's gap. The screened hybrid's depths can be a few tenths of an eV too large, as its gap is mostly wider than G₀W₀'s and lacks spin–orbit coupling. A substrate or a dielectric would narrow the gap, and make donors and acceptors shallower. A carrier spreads over the cell if its mean weight on the outer half of the atoms is over 60% of that on all. A charge that is only such a carrier isn't counted, and a method that doesn't hold a charge has no value for its levels. A defect that is positive at mid-gap acts as a donor, and one that is negative as an acceptor, while a neutral one may still be a deep trap. There two charges are given where a level lies within 0.1 eV, and a neutral defect's spread carrier counts as given up. The screening length is 2π times the in-plane polarisability. One-electron levels are Kohn–Sham eigenvalues above that method's valence band, aligned by the far atoms with no charge correction. They're among the ten bands on either side of the last filled one, less those that spread over the cell. Without spin or spin–orbit coupling each holds two electrons. HSE06's solid reservoirs have r²SCAN+rVV10's cells, which are scaled to its own minimum unless they hold layers, chains or molecules. In a limit that is rich in one of the host's elements, the monolayer sets the other's, and no further compound is considered. A method in which the monolayer is unstable against its elements has no such limits. Heights count from the bent sheet, and nearest atoms are in Å from the defect's middle, with z along the normal. Moments are Hirshfeld's. A small v is a vacancy.", "notes": ["At the charge +2, r²SCAN+rVV10 didn't hold a further hole at the defect.", "At the charge -2, r²SCAN+rVV10 didn't hold a further electron at the defect.", "In the screened hybrid the charge +1 is stable over less than 0.15 eV, which is within the method's error."], "host_values": {"lattice_constants_Å": {"HSE06": [3.285], "r²SCAN+rVV10": [3.297], "rev-vdW-DF2": [3.3]}, "bonds_in_HSE06_Å": {"W–S": [2.43]}, "band_gap_eV": {"HSE06": 1.38, "screened hybrid": 1.91, "r²SCAN+rVV10": 1.02, "rev-vdW-DF2": 1.01, "r²SCAN+rVV10 with spin–orbit coupling": 0.99}, "valence_band_from_the_vacuum_eV": {"HSE06": -5.89, "screened hybrid": -6.17, "r²SCAN+rVV10": -5.69, "rev-vdW-DF2": -5.74, "r²SCAN+rVV10 with spin–orbit coupling": -5.67}, "static_screening_length_in_r²SCAN+rVV10_Å": 41.2, "formation_energy_eV_per_formula_unit": {"HSE06": -2.58, "r²SCAN+rVV10": -2.39, "rev-vdW-DF2": -2.34}}, "formation_energy_when_neutral_eV": {"from bcc Ta and bcc W": {"HSE06": -1.16, "r²SCAN+rVV10": -1.24, "rev-vdW-DF2": -1.02}, "on the two limits": "They are lower bounds, since a guest's own compounds with the host's elements may form first, which can raise them by several eV.", "W-rich, with Ta from bcc Ta": {"HSE06": -1.16, "r²SCAN+rVV10": -1.24, "rev-vdW-DF2": -1.02}, "S-rich, with Ta from bcc Ta": {"HSE06": -3.75, "r²SCAN+rVV10": -3.64, "rev-vdW-DF2": -3.36}}, "charge_with_the_Fermi_level_at_mid_gap": {"HSE06": "-1", "screened hybrid": "-1", "r²SCAN+rVV10": "0 or -1", "rev-vdW-DF2": "0 or -1"}, "charges_stable_within_the_gap": {"HSE06": [0, -1], "screened hybrid": [1, 0, -1]}, "charge_transition_levels": [{"transition": "(+1/0)", "caution": "Some of these results are doubtful; see the notes after them.", "from_the_vacuum_eV": {"HSE06": -6.12, "screened hybrid": -6.1}, "above_the_valence_band_eV": {"HSE06": -0.23, "screened hybrid": 0.07}, "below_the_conduction_band_eV": {"HSE06": 1.61, "screened hybrid": 1.84}, "notes_on_the_results": {"caution": ["The defect overlaps its images, so this value depends on the cell's size."]}}, {"transition": "(0/-1)", "from_the_vacuum_eV": {"HSE06": -5.34, "screened hybrid": -5.32, "r²SCAN+rVV10": -5.22, "rev-vdW-DF2": -5.27, "r²SCAN+rVV10 with spin–orbit coupling": -5.2}, "above_the_valence_band_eV": {"HSE06": 0.55, "screened hybrid": 0.85, "r²SCAN+rVV10": 0.47, "rev-vdW-DF2": 0.46, "r²SCAN+rVV10 with spin–orbit coupling": 0.47}, "below_the_conduction_band_eV": {"HSE06": 0.83, "screened hybrid": 1.06, "r²SCAN+rVV10": 0.54, "rev-vdW-DF2": 0.54, "r²SCAN+rVV10 with spin–orbit coupling": 0.51}}], "agreement_of_the_methods": "HSE06, r²SCAN+rVV10 and rev-vdW-DF2 agree on the sign of the formation energy from the elements, and span 0.22 eV, or 18% of the largest. HSE06, screened hybrid, r²SCAN+rVV10 and rev-vdW-DF2 agree on its charge at mid-gap, though a level lies close to there. From the vacuum, the 2 functionals' (+1/0) levels span 0.02 eV, or 1% of HSE06's gap. From the vacuum, the 4 functionals' (0/-1) levels span 0.12 eV, or 9% of HSE06's gap.", "states": [{"charge": 1, "method": "HSE06", "net_spin_μB": 0, "structure": "One Ta lies on a site of W, with 6 S at 2.47 Å and 6 W at 3.31 Å.", "Bader_charges_e": ["Ta +1.92"], "one_electron_levels_in_the_gap_eV": {"HSE06": ["0.21: empty, 56% on W, 39% on S, 5% on Ta"]}, "charge_correction_eV": 0.68, "nearest_atoms": ["Ta 0.00 0.00 0.01", "S 0.00 1.95 -1.51", "S 1.69 -0.97 -1.51", "S -1.69 -0.97 -1.51", "S -1.69 -0.98 1.52", "S 0.00 1.95 1.53", "S 1.69 -0.98 1.53", "W 1.65 2.87 0.01", "W 1.66 -2.87 0.01", "W 3.32 -0.01 0.01", "W -3.32 -0.01 0.00", "W -1.66 -2.87 0.00", "W -1.65 2.88 0.01"]}, {"charge": 0, "method": "HSE06", "net_spin_μB": 1, "structure": "One Ta lies on a site of W, with 6 S at 2.47 Å and 6 W at 3.31 Å.", "largest_moments_μB": ["Ta 0.08", "W 0.08", "W 0.07", "W 0.07", "W 0.07", "W 0.07", "W 0.07"], "Bader_charges_e": ["Ta +1.91"], "one_electron_levels_in_the_gap_eV": {"HSE06": ["0.29: down, empty, 53% on W, 39% on S, 7% on Ta"], "r²SCAN+rVV10 with spin–orbit coupling": ["0.13: empty"]}, "nearest_atoms": ["Ta 0.00 0.00 0.00", "S 0.00 1.95 -1.52", "S 1.69 -0.97 -1.52", "S -1.69 -0.97 1.52", "S -1.69 -0.97 -1.52", "S 0.00 1.95 1.52", "S 1.69 -0.98 1.52", "W 1.66 -2.87 0.00", "W 1.65 2.87 0.00", "W -1.66 -2.87 0.00", "W -1.65 2.87 0.00", "W 3.31 -0.01 0.00", "W -3.32 -0.01 0.00"]}, {"charge": -1, "method": "HSE06", "net_spin_μB": 0, "structure": "One Ta lies on a site of W, with 6 S at 2.47 Å and 6 W at 3.31 Å.", "Bader_charges_e": ["Ta +1.90"], "one_electron_levels_in_the_gap_eV": {"HSE06": ["0.11: filled, 55% on W, 39% on S, 5% on Ta"], "r²SCAN+rVV10 with spin–orbit coupling": ["0.11 (×2): filled"]}, "charge_correction_eV": 0.73, "nearest_atoms": ["Ta 0.00 0.00 0.00", "S 0.00 1.94 -1.53", "S 1.68 -0.97 -1.53", "S -1.68 -0.97 -1.53", "S 0.00 1.94 1.53", "S 1.68 -0.97 1.53", "S -1.68 -0.97 1.53", "W -1.65 2.86 0.00", "W 1.65 -2.86 0.00", "W 3.31 0.00 0.00", "W 1.65 2.86 0.00", "W -3.31 0.00 0.00", "W -1.65 -2.87 0.00"]}], "run_times": ["r²SCAN+rVV10 single point in our DFT code (48 atoms): 14 s on 4 vCPUs (AMD EPYC).", "r²SCAN+rVV10 rough relaxations of the search, up to eight in turn, in our DFT code, 14 runs (48 atoms): 51 to 1,658 s each on 4 vCPUs (AMD EPYC, Intel Xeon).", "relaxations with a learned potential, and not DFT (48 atoms): 8 s on one shared H100.", "relaxations with the learned potential PET-MAD, and not DFT (48 atoms): 71 s on 16 vCPUs (AMD EPYC).", "r²SCAN+rVV10 single point in our DFT code, 4 runs (108 atoms): 31 to 119 s each on 16 vCPUs (AMD EPYC, AMD EPYC 9755, Intel Xeon).", "r²SCAN+rVV10 relaxation in our DFT code, 6 runs (108 atoms): 102 to 400 s each on 16 vCPUs (AMD EPYC, Intel Xeon).", "HSE06 single point in our DFT code (108 atoms): 100 s on 16 vCPUs (AMD EPYC).", "HSE06 relaxation in our DFT code, 3 runs (108 atoms): 12 to 18 s each on one H100.", "HSE06 search for a lower electronic state in our DFT code, 3 runs (108 atoms): 42 to 46 s each on one H100.", "screened hybrid single point in our DFT code (108 atoms): 735 s on 16 vCPUs (AMD EPYC).", "screened hybrid single point with a search for a lower electronic state in our DFT code, 3 runs (108 atoms): 33 to 75 s each on one H100.", "rev-vdW-DF2 single point in our DFT code (108 atoms): 43 s on 16 vCPUs (Intel Xeon).", "rev-vdW-DF2 relaxation with a search for a lower electronic state in our DFT code, 3 runs (108 atoms): 95 to 278 s each on 16 vCPUs (AMD EPYC 9755, Intel Xeon).", "r²SCAN+rVV10 search for a lower electronic state in our DFT code, 2 runs (108 atoms): 337 to 661 s each on 16 vCPUs (AMD EPYC 9755, Intel Xeon).", "r²SCAN+rVV10 spin–orbit single point in our DFT code (108 atoms): 14 s on one H100.", "r²SCAN+rVV10 spin–orbit single point with a search for a lower electronic state in our DFT code, 2 runs (108 atoms): 16 to 36 s each on one H100."]}